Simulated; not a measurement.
{"film": "amorphous InGaZnO₄ of low density (4.75 g/cm³)", "defect": "an oxygen vacancy", "method": "Plane-wave PAW DFT in VASP 6.6.1, with the potentials In_d, Ga_d_GW, Zn, O and H, at 450 eV, in a periodic amorphous cell of about 72 metal atoms, made self-consistent at the one k-point (¼, ¼, ¼). Each run begins with a rough one in PBEsol, which in a charged cell gives a BRMIX warning, as it starts from neutral atoms. Every run is a single point at a structure that r²SCAN relaxed in our DFT code, in a cell that a learned potential had quenched. A defect's structure is a minimum from a search about one site. It needn't be the lowest there, nor its charge the stable one. The cell has one defect for about 100 O, and a uniform background cancels any charge. Its O are matched to the perfect film's by the least movement, which also names any vacant site, and a distance from the defect is from the nearest of that site and its H. r²SCAN and LAK are meta-GGAs, and HSE06 is a screened hybrid. A hyperfine coupling, as ESR or ENDOR sees it, is between the cell's one unpaired electron and a nucleus, with the atoms at rest, scalar relativity and no spin–orbit coupling. It has an isotropic (Fermi contact) part and a dipolar one, and its principal values include both. The core's polarisation is included for O, and left out for the metals. The nuclear g-factors are 5.586 for ¹H, −0.758 for ¹⁷O, 1.231 for ¹¹⁵In, 1.344 for ⁶⁹Ga and 0.350 for ⁶⁷Zn, from PySCF's table. An atom's spin is that within its own sphere, so the atoms' spins add up to less than one, and H's small sphere holds only about 37% of a neutral H atom's. The spread is the share of the atoms over which the spin lies, by the participation ratio of their spins' sizes. The pattern's standard deviation is that in field of all the ESR lines together, resolved splittings included, from the couplings of all the cell's In, Ga and H, taken as those isotopes, over all directions, at a g of 2 and in a much greater field. It isn't one line's width, and where one nucleus gives most of it, ESR may see separate lines. In, Ga and Zn count as bonded to O within 2.65, 2.35 and 2.5 Å, and to H within 2.45, 2.2 and 2.25, and H to O within 1.3.", "film's_making": "The film is modelled by 8 cubic, periodic and stoichiometric cells of 168 atoms, with no surface and no hydrogen of their own. A learned potential cooled each from a melt, at 10 K/ps from 1,900 to 700 K, in a swollen box that it then released, which left it less dense, with wider voids. r²SCAN relaxed the cells to zero pressure, though a cube keeps a shear stress of about 1 GPa, and aged them: it put a vacancy (neutral, and +2) or a proton at each O, or a hydride beside each metal atom, relaxed, undid that and relaxed again, and kept any form that was over 0.04 eV lower with no O–O or metal–metal bond. A wider search can still find lower ones. A sputtered or ALD film isn't made so, and its structure may differ.", "known_errors": "Such a form is almost never the stable one, and many sites have none. Of about 2,100, 99% lay over the mean of the two neighbouring charges in HSE06, and a neutral H atom by 1.7 to 3.2 eV. In eight small radicals in r²SCAN, each element's largest principal values were on average within 3% of those of PySCF with all electrons. In another, whose spin lies in a p orbital of O, r²SCAN's isotropic part there was 50% too large, and HSE06's 4%. At a Zn with spin in its d shell, the core's term that is left out can exceed the isotropic coupling. In six defects' cells in r²SCAN, four k-points moved the largest isotropic coupling by at most 3%, though in three the gap closed, so a larger cell, which wasn't tried, might not hold the electron so. LAK's and HSE06's values are at r²SCAN's structure, and would differ at their own. No second code has repeated a film.", "lab_check": "Against the largest principal values at ten nuclei, of interstitial Zn in ZnSe, H in CaF₂, muonium in MgO and the radicals ZnH, GaO and InO, HSE06's median miss was 5%, with eight within 30%, which passes our bars of 15% and three quarters. r²SCAN's was 5%, and LAK's 6%. But the only Ga and In among them, in GaO and InO, were 46 and 68% too small in HSE06, 30 and 44% in r²SCAN, and 10 and 12% in LAK. We found no measured coupling of a vacancy, or in a film.", "series": "Hyperfine couplings: oxygen vacancies in amorphous InGaZnO₄ of low density (4.75 g/cm³)", "cell": {"name": "cell 8, site 99, from a later search", "atoms_with_no_defect": "In24 Ga24 Zn24 O96", "side_Å": 13.98, "film's_density_g/cm³": 4.75}, "charge": "+1", "metals_about_the_vacant_site_in_the_perfect_film": "In2GaZn", "atoms_within_4_Å_of_the_defect_or_described_below,_by_their_numbers_in_this_cell,_xyz_in_Å": "the vacant site: 0.00 0.00 0.00; Ga 42: -1.76 0.56 0.89; In 16: 1.08 1.56 0.87; Zn 50: -0.89 -0.44 -2.37; In 6: 1.82 -1.35 -1.26; O 131: -0.31 -2.06 -1.57; O 166: -2.59 -0.03 -0.63; O 147: 0.47 2.60 -0.91; O 165: 2.78 0.25 -0.10; O 78: -1.25 2.29 1.16; O 132: 1.14 0.02 -2.74; O 144: 2.08 -2.36 0.52; O 160: -2.22 -0.41 2.35; O 84: 0.77 1.30 2.91; Zn 57: 1.35 1.99 -2.51; Ga 28: -1.08 3.44 -0.28; Ga 47: -1.17 -3.43 -0.51; O 125: -0.66 -3.44 1.21; Zn 61: -1.53 -2.37 2.53; O 77: -1.76 0.93 -3.24; O 127: 0.24 -1.88 3.33; Ga 38: 0.50 -0.18 3.94; In 9: -3.36 1.53 -1.98", "about_this_form": ["The perfect film here is a lower form of the cell, to which the search for this defect led."], "electrons": "one more than O²⁻, OH⁻, H⁻ and H₂ need", "spin's_spread": {"r²SCAN": 0.067, "LAK": 0.068, "HSE06": 0.056}, "atom_with_the_most_spin_in_its_sphere": {"r²SCAN": "In 16", "LAK": "In 16", "HSE06": "In 16"}, "nuclei,_which_are_any_H_and_the_atoms_with_the_most_spin_or_contact_density": [{"nucleus": "¹¹⁵In of atom 16", "neighbours": "O at 2.08, 2.15, 2.17, 2.35 and 2.46 Å; nearest metal Ga at 2.96 Å", "from_the_defect_Å": 2.09, "in_the_perfect_film": "O at 2.10, 2.13, 2.17, 2.19, 2.36 and 2.43 Å; nearest metal Ga at 2.96 Å", "moved_from_there_Å": 0.11, "spin_in_s,_p_and_d": {"r²SCAN": "0.064 0.033 0.008", "LAK": "0.066 0.036 0.007", "HSE06": "0.078 0.036 0.009"}, "isotropic_coupling_MHz": {"r²SCAN": 2007, "LAK": 1920, "HSE06": 2232}, "principal_values_MHz": {"r²SCAN": [1964, 1968, 2091], "LAK": [1872, 1875, 2012], "HSE06": [2183, 2186, 2327]}}, {"nucleus": "¹⁷O of atom 78", "neighbours_(and_how_many_O_each_metal_has)": "Ga at 1.83 Å (3 O), Ga at 1.85 Å (4 O), In at 2.46 Å (5 O)", "from_the_defect_Å": 2.86, "in_the_perfect_film": "Ga at 1.83 Å (4 O), Ga at 1.87 Å (4 O), In at 2.36 Å (6 O)", "moved_from_there_Å": 0.12, "spin_in_s,_p_and_d": {"r²SCAN": "0.007 0.080 0.000", "LAK": "0.007 0.080 0.000", "HSE06": "0.008 0.081 0.000"}, "isotropic_coupling_MHz": {"r²SCAN": -64.1, "LAK": -67.6, "HSE06": -65.4}, "principal_values_MHz": {"r²SCAN": [-47.5, -47.9, -96.8], "LAK": [-52.3, -52.8, -97.8], "HSE06": [-47.9, -48.5, -99.7]}}, {"nucleus": "⁶⁹Ga of atom 42", "neighbours": "O at 1.81, 1.83 and 1.83 Å; nearest metal In at 3.02 Å", "from_the_defect_Å": 2.05, "in_the_perfect_film": "O at 1.83, 1.87, 1.87 and 1.88 Å; nearest metal In at 2.96 Å", "moved_from_there_Å": 0.2, "spin_in_s,_p_and_d": {"r²SCAN": "0.031 0.033 0.013", "LAK": "0.030 0.032 0.013", "HSE06": "0.031 0.034 0.014"}, "isotropic_coupling_MHz": {"r²SCAN": 605, "LAK": 598, "HSE06": 585}, "principal_values_MHz": {"r²SCAN": [576, 577, 661], "LAK": [565, 567, 662], "HSE06": [555, 557, 644]}}, {"nucleus": "¹⁷O of atom 84", "neighbours_(and_how_many_O_each_metal_has)": "Ga at 1.82 Å (4 O), Zn at 1.95 Å (4 O), In at 2.08 Å (5 O)", "from_the_defect_Å": 3.28, "in_the_perfect_film": "Ga at 1.82 Å (4 O), Zn at 1.95 Å (4 O), In at 2.10 Å (6 O)", "moved_from_there_Å": 0.07, "spin_in_s,_p_and_d": {"r²SCAN": "0.007 0.036 0.000", "LAK": "0.006 0.039 0.000", "HSE06": "0.007 0.035 0.000"}, "isotropic_coupling_MHz": {"r²SCAN": -59.5, "LAK": -59.8, "HSE06": -64.3}, "principal_values_MHz": {"r²SCAN": [-52.2, -52.5, -73.8], "LAK": [-52.6, -52.8, -74.0], "HSE06": [-56.8, -57.1, -79.0]}}, {"nucleus": "¹¹⁵In of atom 6", "neighbours": "O at 2.07, 2.07, 2.12, 2.20 and 2.26 Å; nearest metal Zn at 2.78 Å", "from_the_defect_Å": 2.59, "in_the_perfect_film": "O at 2.06, 2.16, 2.18, 2.23, 2.24 and 2.28 Å; nearest metal Zn at 2.85 Å", "moved_from_there_Å": 0.37, "spin_in_s,_p_and_d": {"r²SCAN": "0.003 0.000 0.001", "LAK": "0.003 0.000 0.001", "HSE06": "0.003 0.001 0.001"}, "isotropic_coupling_MHz": {"r²SCAN": 103, "LAK": 78, "HSE06": 95}, "principal_values_MHz": {"r²SCAN": [101, 101, 105], "LAK": [76, 77, 80], "HSE06": [93, 93, 98]}}, {"nucleus": "¹¹⁵In of atom 9", "neighbours": "O at 2.05, 2.13, 2.13, 2.15 and 2.20 Å; nearest metal Zn at 2.92 Å", "from_the_defect_Å": 4.19, "in_the_perfect_film": "O at 2.06, 2.12, 2.13, 2.14 and 2.19 Å; nearest metal Zn at 2.91 Å", "moved_from_there_Å": 0.08, "spin_in_s,_p_and_d": {"r²SCAN": "0.003 0.000 0.000", "LAK": "0.003 0.000 0.000", "HSE06": "0.003 0.000 0.000"}, "isotropic_coupling_MHz": {"r²SCAN": 98.3, "LAK": 77.8, "HSE06": 78.9}, "principal_values_MHz": {"r²SCAN": [97.4, 97.8, 99.5], "LAK": [76.9, 77.3, 79.2], "HSE06": [78.0, 78.3, 80.3]}}], "ESR_pattern's_standard_deviation_mT": {"whole": {"r²SCAN": 208.8, "LAK": 199.4, "HSE06": 231.2}, "without_the_nucleus_that_adds_most": {"r²SCAN": 33.9, "LAK": 30.2, "HSE06": 30.5}}, "run_times": ["r²SCAN single point with spin, and hyperfine couplings, in VASP (167 atoms): 2,890 s on 16 vCPUs (AMD EPYC).", "LAK single point with spin, and hyperfine couplings, in VASP (167 atoms): 2,559 s on 16 vCPUs (AMD EPYC).", "HSE06 single point with spin, and hyperfine couplings, in VASP (167 atoms): 3,934 s on 32 vCPUs (AMD EPYC)."]}